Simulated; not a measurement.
{"formula": "CoAl2F9", "space_group": "C2/m", "property": "band gap", "method": {"name": "HSE06, without phonons or spin–orbit coupling", "program": "dft", "known_error": "In our tests on 44 magnetic insulators of 3d metals, HSE06 missed the measured gap, mostly an edge of absorption, by 0.7 eV on average, and was usually too wide."}, "notes": ["Whether the gap is direct is judged in the zone of the magnetic cell, which is twice as large as the crystal's primitive cell and folds its bands.", "Excitations within a partly filled d shell can absorb light far below this gap.", "The remaining notes are on the crystal's structure and ground state.", "r²SCAN+U can choose the wrong magnetic order, or give one to a crystal that really has none.", "With a U, an order of the d orbitals can distort a crystal far more than it really does."], "structure": {"cell": {"a": 8.994, "b": 5.151, "c": 6.393, "beta": 90.1}, "sites": [["Co", "2a", 0, 0, 0], ["Al", "4i", 0.3335, 0, 0.3411], ["F", "2d", 0, 0.5, 0.5], ["F", "4f", 0.25, 0.25, 0.5], ["F", "4i", 0.1752, 0, 0.1724], ["F", "8j", 0.083, 0.254, 0.822]], "relaxed_in": "r²SCAN+U (U = 2.3 eV on Co)", "starting_structure": "a calculated one, made by putting other elements into a structure from the Materials Project or the Crystallography Open Database and relaxing it with the learned potential PET-OMat"}, "values": {"band_gap_eV": 3.96, "gap_type": "direct", "least_direct_gap_eV": 3.96, "sizes_of_the_largest_moments_within_atomic_spheres_μB": {"Co": 3.26}}, "ground_state": {"method": "r²SCAN+U", "program": "dft", "energy_above_hull_meV_per_atom": 34, "band_gap_eV": 2.29, "magnetic_order": "antiferromagnetic"}, "notes_on_the_results": {"notes": ["The remaining notes are on the crystal's structure and ground state.", "The crystal's structure is within 0.1 Å of space group P-3m1.", "The crystal's relaxation began in space group P-3m1 with 12 atoms in the primitive cell, and didn't keep that symmetry."]}, "run_times": {"this_property": ["HSE06 single point with band energies (24 atoms, 24 k-points, bands at 4 k-points, spin-polarised): 67 s on 16 vCPUs (AMD EPYC)."]}}